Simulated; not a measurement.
{"formula": "Y2Sc2Sn2N", "space_group": "I4/mmm", "property": "electric field gradients and quadrupole couplings", "method": {"name": "r²SCAN", "program": "dft", "known_error": "In our tests on 74 crystals, none a known magnet or with a U, 83 quadrupole couplings lay typically 10% from the measured ones, but small ones can be far off, and in four salts with nearly degenerate d orbitals Fe's Mössbauer splittings were mostly 1.6 to 3 times too large."}, "notes": ["The gradients are for atoms at rest. Vzz is the tensor's principal value of largest size. A coupling is the size of eQVzz/h, for the isotope's tabulated quadrupole moment Q (Stone, IAEA, INDC(NDS)-0833, 2021).", "Spin–orbit coupling is left out, which can move the gradients at and beside Sn. In our tests it moved some heavy elements' by next to nothing, and Bi's in Bi₂Se₃ by over half.", "The gradients are those of the magnetic state, whose order, uneven filling of the orbitals or slight distortion can give a site a gradient or an asymmetry that the structure's symmetry forbids. Where it makes a site's atoms differ, the largest is given. An NQR line leaves out the hyperfine field of that order, which would split it."], "caution": "Some of these results are doubtful; see the notes after them.", "structure": {"cell": {"a": 4.433, "c": 15.873}, "sites": [["Y", "4e", 0, 0, 0.1608], ["Sc", "4c", 0, 0.5, 0], ["Sn", "4e", 0, 0, 0.3635], ["N", "2a", 0, 0, 0]], "relaxed_in": "r²SCAN", "starting_structure": "a calculated one from the Alexandria database"}, "values": {"sites": {"Y": {"Vzz_1e21_V_per_m2": -3.42, "asymmetry": 0.0}, "Sc": {"Vzz_1e21_V_per_m2": -7.2, "asymmetry": 0.23, "Vzz_axis": "at right angles to c (towards a neighbouring N)", "isotope": "45Sc", "quadrupole_coupling_size_MHz": 38.3, "highest_NQR_line_MHz": 8.16}, "Sn": {"Vzz_1e21_V_per_m2": -0.34, "asymmetry": 0.0}, "N": {"Vzz_1e21_V_per_m2": 2.13, "asymmetry": 0.0, "isotope": "14N", "quadrupole_coupling_size_MHz": 1.05, "highest_NQR_line_MHz": 0.789}}}, "ground_state": {"method": "r²SCAN", "program": "dft", "energy_above_hull_meV_per_atom": 0, "magnetic_order": "ferromagnetic"}, "notes_on_the_results": {"notes": ["At Y, Sn and N, a coarser mesh of k-points may change the gradient by up to a quarter, or by 0.04 × 10²¹ V/m² where it is small.", "The remaining notes are on the crystal's structure and ground state.", "DFT often gives a metal weak moments that the real one lacks, so this one's may not be real."]}, "run_times": {"this_property": ["r²SCAN single point with electric field gradients, 2 runs (7 atoms, spin-polarised): 22 s (1,200 k-points) and 48 s (2,700 k-points) on 16 vCPUs (AMD EPYC)."]}}